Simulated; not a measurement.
{"formula": "FeAuF6", "space_group": "R-3", "property": "band gap", "method": {"name": "HSE06, without phonons or spin–orbit coupling, but for the values that name the coupling", "program": "dft", "known_error": "In our tests on 44 magnetic insulators of 3d metals, HSE06 missed the measured gap, mostly an edge of absorption, by 0.7 eV on average, and was usually too wide."}, "notes": ["The least direct gap is taken within one spin.", "Excitations within a partly filled d shell can absorb light far below this gap.", "That is with the moments along c, and is only an estimate, since a magnet's band edges may be other states in the two methods.", "Coordinates of k are in the reciprocal axes of the conventional cell.", "The remaining notes are on the crystal's structure and ground state.", "r²SCAN+U can choose the wrong magnetic order, or give one to a crystal that really has none."], "values": {"band_gap_eV": 2.69, "gap_type": "between opposite spins", "valence_top_at": "zone-boundary point k = (0.5, 0, 0.5)", "conduction_bottom_at": "zone-boundary point k = (0, 0.5, 1)", "least_direct_gap_eV": 3.65, "least_direct_gap_at": "zone-boundary point k = (0, 0.5, 1)", "band_gap_with_spin_orbit_eV": 2.6, "sizes_of_the_largest_moments_within_atomic_spheres_μB": {"Fe": 4.07, "Au": 1.06}}, "structure": {"cell": {"a": 5.136, "c": 14.135}, "sites": [["Fe", "3a", 0, 0, 0], ["Au", "3b", 0, 0, 0.5], ["F", "18f", 0.0168, 0.3735, 0.7457]], "relaxed_in": "r²SCAN+U (U = 2.5 eV on Fe)", "starting_structure": "a calculated one, made by putting other elements into a structure from the Materials Project or the Crystallography Open Database and relaxing it with the learned potential PET-OMat"}, "ground_state": {"method": "r²SCAN+U", "program": "dft", "energy_above_hull_meV_per_atom": 88, "band_gap_eV": 1.3, "band_gap_with_spin_orbit_eV": 1.22, "magnetic_order": "ferrimagnetic"}, "notes_on_the_results": {"notes": ["The valence top is in the minority spin, and the conduction bottom in the other.", "The gap with spin–orbit coupling is HSE06's, less the 0.09 eV that the coupling takes from the gap in r²SCAN+U on this structure."]}, "run_times": {"this_property": ["HSE06 single point with band energies (8 atoms, 4×4×4 k-mesh, bands at 2 k-points, spin-polarised): 19 s on 16 vCPUs (AMD EPYC)."]}}